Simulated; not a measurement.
{"formula": "Ba3AlSb3", "space_group": "Cmce", "property": "phonon spectrum", "method": {"name": "harmonic phonons by finite displacements in r²SCAN+rVV10", "program": "The DFT code for the forces and phonopy 4.13 for the interpolation, with our own scripts for the force constants and sums", "known_error": "In our tests of r²SCAN on insulators without moments, the highest optical frequency at Γ, without any longitudinal shift, was typically 1.3% from the measured one (91 crystals) and the entropy at 298 K 1.2% (62), with nine in ten within about 6 and 4%, but one soft polar mode was 30% too low."}, "notes": ["The force constants are from frozen waves at 6 distinct wavevectors, on a superlattice that is at least 14 Å across.", "The LO–TO splitting is from Born charges and ε∞ found by perturbation theory with r²SCAN.", "The optical frequencies at Γ are without the shift of the longitudinal modes.", "The sums over the modes are given whether or not the crystal survives to each temperature, and leave out anharmonicity and thermal expansion.", "An instability between the calculated wavevectors could be missed, as could a weak one to a uniform strain.", "The Debye temperature is that of a Debye spectrum with the same mean frequency, and can lie far from the usual one, which rests on the sound waves.", "The dispersion's lines are in the reciprocal axes of the conventional cell, and run from Γ up to the wave that doubles the primitive cell. A point with * is interpolated, which is least sure for the lowest branches, and can make a real mode imaginary. At ζ = 0 the longitudinal modes have their shift for that direction.", "Wavevectors q are in the reciprocal axes of the conventional cell.", "The values leave out spin–orbit coupling.", "The remaining notes are on the crystal's structure and ground state.", "Without spin–orbit coupling, a narrow gap in r²SCAN+rVV10 of a compound of Sb, Te, Hg or Tl can be too wide as well as too narrow.", "With spin–orbit coupling a gap in r²SCAN+rVV10 is usually too narrow, so it needn't be nearer the real one than the gap without."], "caution": "The crystal's structure or ground state is in some doubt; see the notes after the results.", "values": {"has_imaginary_modes": false, "highest_frequency_cm-1": 294, "optical_frequencies_at_gamma_cm-1": [25, 26, 33, 33, 41, 46, 47, 49, 50, 52, 54, 56, 59, 59, 60, 62, 65, 65, 67, 68, 68, 70, 72, 73, 73, 75, 76, 77, 78, 79, 81, 82, 84, 85, 85, 86, 86, 87, 87, 87, 92, 93, 93, 94, 94, 96, 98, 99, 99, 99, 99, 100, 100, 101, 102, 102, 103, 106, 106, 107, 108, 109, 112, 113, 115, 132, 134, 142, 144, 257, 257, 265, 266, 268, 270, 270, 276, 286, 291, 291, 293], "highest_longitudinal_frequency_at_gamma_cm-1": 294, "frequencies_at_zone_boundary_cm-1": {"q = (0, 0, 1/2)": [17, 17, 19, 19, 38, 38, 43, 43, 46, 46, 47, 47, 52, 52, 56, 56, 57, 57, 60, 60, 64, 64, 67, 67, 69, 69, 70, 70, 73, 73, 81, 81, 82, 82, 85, 85, 85, 85, 86, 86, 88, 88, 89, 89, 92, 92, 94, 94, 97, 97, 99, 99, 100, 100, 100, 100, 101, 101, 106, 106, 108, 108, 109, 109, 114, 114, 118, 118, 133, 133, 143, 143, 257, 257, 265, 265, 269, 269, 276, 276, 288, 288, 293, 293], "q = (1, 0, 0)": [22, 24, 24, 26, 38, 40, 40, 50, 50, 50, 51, 51, 52, 55, 55, 55, 55, 59, 59, 62, 64, 64, 65, 68, 69, 69, 70, 70, 72, 75, 76, 76, 77, 78, 79, 80, 83, 85, 87, 87, 88, 89, 90, 90, 91, 92, 95, 95, 95, 96, 97, 97, 98, 98, 99, 101, 104, 106, 107, 107, 108, 110, 110, 113, 113, 114, 117, 118, 132, 133, 145, 146, 257, 257, 266, 266, 268, 270, 276, 283, 286, 291, 292, 292], "q = (1, 0, 1/2)": [31, 31, 32, 32, 42, 42, 42, 42, 49, 49, 49, 49, 55, 55, 57, 57, 58, 58, 60, 60, 61, 61, 65, 65, 68, 68, 69, 69, 72, 72, 73, 73, 79, 79, 81, 81, 84, 84, 86, 86, 87, 87, 89, 89, 93, 93, 94, 94, 97, 97, 97, 97, 98, 98, 100, 100, 105, 105, 107, 107, 109, 109, 111, 111, 116, 116, 117, 117, 132, 132, 145, 145, 257, 257, 266, 266, 269, 269, 278, 278, 288, 288, 292, 292], "q = (1/2, 1/2, 0)": [36, 36, 40, 40, 46, 46, 50, 50, 51, 51, 56, 56, 60, 60, 62, 62, 62, 62, 64, 64, 64, 64, 68, 68, 69, 69, 71, 71, 75, 75, 77, 77, 79, 79, 80, 80, 84, 84, 86, 86, 87, 87, 90, 90, 92, 92, 95, 95, 96, 96, 98, 98, 100, 100, 102, 102, 103, 103, 108, 108, 109, 109, 113, 113, 114, 114, 115, 115, 133, 133, 145, 145, 258, 258, 267, 267, 269, 269, 273, 273, 287, 287, 294, 294], "q = (1/2, 1/2, 1/2)": [39, 39, 42, 42, 48, 48, 49, 49, 52, 52, 54, 54, 57, 57, 60, 60, 61, 61, 62, 62, 67, 67, 68, 68, 70, 70, 72, 72, 75, 75, 76, 76, 79, 79, 80, 80, 84, 84, 86, 86, 89, 89, 89, 89, 91, 91, 93, 93, 96, 96, 97, 97, 99, 99, 101, 101, 105, 105, 108, 108, 110, 110, 111, 111, 115, 115, 116, 116, 133, 133, 145, 145, 258, 258, 266, 266, 271, 271, 271, 271, 288, 288, 293, 293]}, "dispersion_cm-1": {"(ζ, 0, 0)": {"ζ = 0": [0, 0, 0, 25, 26, 33, 33, 41, 46, 47, 49, 50, 52, 54, 56, 59, 59, 60, 62, 65, 65, 68, 68, 69, 70, 72, 73, 73, 75, 76, 77, 78, 79, 82, 84, 84, 85, 85, 86, 87, 87, 87, 92, 92, 93, 94, 94, 95, 96, 97, 99, 99, 99, 99, 100, 100, 101, 102, 102, 103, 106, 106, 107, 108, 112, 113, 115, 121, 134, 137, 142, 144, 257, 257, 265, 266, 268, 270, 276, 283, 286, 291, 291, 293], "ζ = 1/2*": [12, 13, 28, 29, 32, 33, 35, 41, 45, 47, 48, 52, 52, 55, 55, 58, 59, 61, 62, 63, 66, 67, 68, 68, 70, 70, 72, 74, 74, 75, 76, 78, 78, 79, 80, 83, 84, 85, 86, 87, 87, 88, 89, 90, 92, 93, 94, 95, 97, 97, 98, 98, 98, 99, 99, 101, 102, 103, 105, 107, 107, 108, 110, 110, 112, 114, 114, 120, 133, 134, 144, 145, 257, 257, 265, 266, 268, 270, 276, 283, 286, 291, 291, 293], "ζ = 1": [22, 24, 24, 26, 38, 40, 40, 50, 50, 50, 51, 51, 52, 55, 55, 55, 55, 59, 59, 62, 64, 64, 65, 68, 69, 69, 70, 70, 72, 75, 76, 76, 77, 78, 79, 80, 83, 85, 87, 87, 88, 89, 90, 90, 91, 92, 95, 95, 95, 96, 97, 97, 98, 98, 99, 101, 104, 106, 107, 107, 108, 110, 110, 113, 113, 114, 117, 118, 132, 133, 145, 146, 257, 257, 266, 266, 268, 270, 276, 283, 286, 291, 292, 292]}, "(0, ζ, 0)": {"ζ = 0": [0, 0, 0, 25, 26, 33, 33, 41, 46, 47, 49, 50, 52, 54, 56, 59, 59, 60, 62, 65, 65, 67, 68, 68, 70, 72, 73, 73, 75, 76, 77, 78, 79, 81, 82, 84, 85, 85, 85, 86, 87, 87, 92, 92, 93, 93, 94, 95, 96, 97, 99, 99, 99, 100, 100, 101, 102, 102, 103, 106, 106, 107, 108, 109, 112, 112, 113, 130, 132, 134, 142, 144, 257, 257, 265, 266, 268, 270, 271, 280, 286, 291, 291, 294], "ζ = 1/2*": [34, 36, 43, 45, 46, 46, 47, 49, 50, 50, 56, 57, 58, 59, 61, 61, 62, 63, 63, 65, 65, 66, 66, 67, 68, 69, 71, 72, 75, 76, 77, 78, 79, 79, 79, 80, 81, 84, 85, 85, 86, 88, 88, 91, 91, 92, 95, 95, 96, 97, 99, 100, 100, 100, 101, 101, 102, 104, 108, 108, 109, 110, 112, 112, 112, 114, 115, 117, 133, 134, 145, 145, 257, 258, 266, 268, 268, 269, 273, 273, 287, 287, 294, 294], "ζ = 1": [22, 24, 24, 26, 38, 40, 40, 50, 50, 50, 51, 51, 52, 55, 55, 55, 55, 59, 59, 62, 64, 64, 65, 68, 69, 69, 70, 70, 72, 75, 76, 76, 77, 78, 79, 80, 83, 85, 87, 87, 88, 89, 90, 90, 91, 92, 95, 95, 95, 96, 97, 97, 98, 98, 99, 101, 104, 106, 107, 107, 108, 110, 110, 113, 113, 114, 117, 118, 132, 133, 145, 146, 257, 257, 266, 266, 268, 270, 276, 283, 286, 291, 292, 292]}, "(0, 0, ζ)": {"ζ = 0": [0, 0, 0, 25, 27, 33, 33, 41, 46, 47, 49, 50, 52, 54, 56, 59, 59, 60, 62, 65, 66, 67, 68, 68, 70, 72, 73, 73, 75, 76, 77, 78, 79, 81, 82, 84, 85, 85, 86, 87, 87, 87, 88, 92, 93, 93, 94, 96, 96, 97, 99, 99, 99, 99, 100, 100, 102, 102, 102, 106, 106, 107, 108, 109, 112, 112, 115, 127, 132, 134, 142, 144, 257, 257, 265, 266, 268, 271, 275, 276, 286, 291, 293, 293], "ζ = 1/4*": [9, 10, 22, 23, 25, 35, 37, 43, 46, 47, 48, 50, 51, 56, 57, 59, 59, 60, 61, 63, 64, 66, 68, 68, 68, 69, 70, 72, 74, 74, 79, 80, 81, 82, 83, 84, 85, 86, 86, 87, 87, 88, 90, 91, 91, 93, 93, 95, 95, 98, 99, 99, 99, 99, 99, 100, 101, 102, 106, 106, 107, 107, 109, 109, 112, 113, 115, 124, 133, 134, 143, 144, 257, 257, 265, 266, 268, 270, 275, 276, 287, 290, 293, 293], "ζ = 1/2": [17, 17, 19, 19, 38, 38, 43, 43, 46, 46, 47, 47, 52, 52, 56, 56, 57, 57, 60, 60, 64, 64, 67, 67, 69, 69, 70, 70, 73, 73, 81, 81, 82, 82, 85, 85, 85, 85, 86, 86, 88, 88, 89, 89, 92, 92, 94, 94, 97, 97, 99, 99, 100, 100, 100, 100, 101, 101, 106, 106, 108, 108, 109, 109, 114, 114, 118, 118, 133, 133, 143, 143, 257, 257, 265, 265, 269, 269, 276, 276, 288, 288, 293, 293]}}, "density_of_states": {"bin_width_cm-1": 20, "percent_of_modes": [0, 5, 15, 20, 24, 17, 3, 2, 0, 0, 0, 0, 2, 7, 5]}, "mean_frequency_cm-1": 109, "mean_frequency_by_element_cm-1": {"Ba": 76, "Al": 256, "Sb": 94}, "debye_temperature_of_the_mean_frequency_K": 210, "widest_gap_cm-1": 111, "branch_groups": [{"branches": 72, "range_cm-1": [0, 146], "kinetic_energy_percent": {"Ba": 50, "Sb": 49}}, {"branches": 2, "range_cm-1": [257, 258], "kinetic_energy_percent": {"Al": 93}}, {"branches": 10, "range_cm-1": [265, 294], "kinetic_energy_percent": {"Al": 90}}], "zero_point_energy_meV_per_atom": 20.3, "vibrational_free_energy_meV_per_atom": {"50 K": 19, "100 K": 11, "200 K": -20, "298 K": -61, "600 K": -234, "1000 K": -523}, "vibrational_entropy_J_per_K_mol_atoms": {"50 K": 9.0, "100 K": 20.9, "200 K": 36.1, "298 K": 45.6, "600 K": 62.8, "1000 K": 75.4}, "isochoric_heat_capacity_J_per_K_mol_atoms": {"50 K": 13.8, "100 K": 20.0, "200 K": 23.3, "298 K": 24.2, "600 K": 24.7, "1000 K": 24.9}, "isochoric_specific_heat_at_298_K_J_per_g_K": 0.21, "mean_on_site_force_constant_N_per_m": {"Ba": 52, "Al": 110, "Sb": 76}, "rms_displacement_along_one_axis_at_298_K_Å": {"Ba": 0.12, "Al": 0.108, "Sb": 0.114}, "rms_displacement_along_one_axis_at_0_K_Å": {"Ba": 0.043, "Al": 0.054, "Sb": 0.042}, "rms_displacement_by_axis_at_298_K_Å": {"Ba": {"a": 0.122, "b": 0.12, "c": 0.117}, "Al": {"a": 0.109, "b": 0.106, "c": 0.108}, "Sb": {"a": 0.112, "b": 0.118, "c": 0.112}}}, "structure": {"cell": {"a": 21.16, "b": 7.212, "c": 14.128}, "sites": [["Ba", "8f", 0, 0.1845, 0.1483], ["Ba", "16g", 0.1744, 0.1941, 0.8707], ["Al", "8d", 0.415, 0, 0], ["Sb", "8f", 0, 0.2049, 0.3989], ["Sb", "16g", 0.1589, 0.1996, 0.6197]], "relaxed_in": "r²SCAN+rVV10", "starting_structure": "a calculated one from the Materials Project"}, "ground_state": {"method": "r²SCAN+rVV10", "program": "dft", "energy_above_hull_meV_per_atom": 0, "magnetic_order": "none"}, "notes_on_the_results": {"notes": ["The zone's boundary is listed only where a wave doubles the cell. The softest mode there has 51% of its kinetic energy on Ba and 46% on Sb, and moves the atoms mostly along a.", "The remaining notes are on the crystal's structure and ground state.", "Learned potentials relaxed some other structures of this formula and put them higher, and DFT didn't calculate them, so one may still be lower.", "The ground state's band edges weren't searched for again with spin–orbit coupling, so its gap with that may be too wide."]}, "run_times": {"this_property": ["r²SCAN+rVV10 single point, 103 runs: from 17 s (28 atoms, 48 k-points) to 2.8 min (56 atoms, 24 k-points) on 16 vCPUs (AMD EPYC), summing to 2.6 h.", "r²SCAN DFPT permittivity and Born charges with their ground state (28 atoms, 45 k-points, further k-points of its own for the field's response): 14 s on one H100 GPU.", "phonopy, phonon spectrum and thermal properties from given force constants (28 atoms): 10 s on 4 vCPUs (Intel Xeon).", "phonopy, phonon density of states from given force constants (28 atoms): 2 s on 4 vCPUs (Intel Xeon).", "phonopy, phonon dispersion from given force constants (28 atoms): 2 s on 4 vCPUs (Intel Xeon).", "Together these used 42 vCPU-hours and 14 s of an H100."]}}